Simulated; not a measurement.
{"formula": "Zr3Cu4Si4", "space_group": "Immm", "property": "pair of antisites", "of": {"defect": "Cu and Si on each other's sites", "charge": 0}, "method": {"name": "r²SCAN supercell, relaxed in a fixed cell", "program": "dft", "known_error": "It wasn't checked against measurement; in our tests larger cells changed it by up to 0.52 eV, and may change it by more where the two atoms aren't neighbours or leave their sites."}, "notes": ["Two nearby atoms of unlike elements, from among Cu, Si and Zr, were exchanged in a supercell of 55 atoms that repeats every 9.4 Å, and all atoms were relaxed in the fixed cell.", "An element's sites are numbered in the order in which the structure lists them."], "values": {"energy_to_exchange_two_nearby_atoms_eV": 1.29}, "structure": {"cell": {"a": 3.929, "b": 6.366, "c": 13.064}, "sites": [["Zr", "2a", 0, 0, 0], ["Zr", "4j", 0.5, 0, 0.3747], ["Cu", "8l", 0, 0.3082, 0.3305], ["Si", "4h", 0, 0.1907, 0.5], ["Si", "4i", 0, 0, 0.2155]], "relaxed_in": "r²SCAN", "starting_structure": "a calculated one from the Materials Project"}, "ground_state": {"method": "r²SCAN", "program": "dft", "energy_above_hull_meV_per_atom": 0, "magnetic_order": "none"}, "notes_on_the_results": {"notes": ["The cheapest pair is Cu–Si2 (2.39 Å), whose exchange takes 1.29 eV.", "The mean distance to the atoms that were nearest to each site goes from 2.41 to 2.44 Å with Si on Cu's site (2 Cu and 3 Si, which end at 2.29 to 2.81 Å) and from 2.42 to 2.45 Å with Cu on Si2's site (1 Si and 5 Cu, which end at 2.29 to 2.51 Å). Those atoms are each site's nearest before the swap, and needn't be so afterwards.", "A learned potential (PET-OMat) gave DFT its first guesses, and found no other low minimum by pushing the atoms around this pair, leaving aside any in which it goes back. Also relaxed: Cu–Si1 (2.34 Å), 0.20 eV higher; Cu–Si2 (2.47 Å), 0.40 eV higher. That comparison is only on the relaxation's coarser k-points. Further pairs were relaxed only with that potential, which puts Cu–Zr2 (2.84 Å), Cu–Zr2 (2.95 Å), Si2–Zr1 (2.81 Å) and 4 more higher, though it can misrank them."]}, "run_times": {"this_property": ["The learned potential PET-OMat, relaxations of a supercell with an antisite pair (55 atoms, 10 defect positions): 50 s on 16 vCPUs (AMD EPYC).", "r²SCAN relaxation in a fixed cell, 4 runs (55 atoms, 18 k-points, 5 steps): 47 to 56 s each on 16 vCPUs, summing to 3.3 min.", "r²SCAN single point, 8 runs: from 28 s (11 atoms, 900 k-points) to 3.4 min (55 atoms, 180 k-points) on 16 vCPUs (AMD EPYC), summing to 11 min.", "r²SCAN single point (11 atoms, 90 k-points): 12 s on 4 vCPUs (AMD EPYC).", "Together these used 4.0 vCPU-hours.", "Its runs, timed or not, include those on the perfect crystal."]}}